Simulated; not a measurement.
{"formula": "CsLiSO4", "space_group": "Pnma", "property": "relaxed structure and ground state", "method": {"name": "LAK", "program": "VASP 6.6.1", "in_general": "The crystal is relaxed with density functional theory in VASP, a plane-wave PAW code, using LAK, a meta-GGA functional, with spin. DFT starts from a learned potential's guess (PET-MAD or PET-OMat) where that lies near the starting structure, and from the starting structure too where the guess goes far. A few collinear magnetic orders are tried wherever a moment survives, and the relaxation keeps the starting symmetry unless such an order lowers it. All this is at 0 K, for perfectly ordered crystals, without zero-point energy, spin–orbit coupling, a Hubbard U or long-range dispersion forces. VASP gives the energies, forces and stresses, and our own optimiser moves the atoms and the cell, with the stress corrected for the finite cutoff."}, "structure": {"cell": {"a": 8.614, "b": 5.431, "c": 9.54}, "sites": [["Cs", "4c", 0.0033, 0.25, 0.2184], ["Li", "4c", 0.32, 0.25, 0.9171], ["S", "4c", 0.2094, 0.25, 0.5799], ["O", "4c", 0.0387, 0.25, 0.5778], ["O", "4c", 0.2653, 0.25, 0.7262], ["O", "8d", 0.2305, 0.5282, 0.0073]], "relaxed_in": "LAK", "starting_structure": "a measured one from the Crystallography Open Database", "before_relaxation": {"space_group": "Pnma", "cell": {"a": 8.82, "b": 5.456, "c": 9.456}, "sites": [["Cs", "4c", 0.0015, 0.25, 0.2157], ["Li", "4c", 0.331, 0.25, 0.916], ["S", "4c", 0.204, 0.25, 0.5831], ["O", "4c", 0.0412, 0.25, 0.594], ["O", "4c", 0.2632, 0.25, 0.726], ["O", "8d", 0.2391, 0.5325, 0.0101]]}}, "values": {"volume_Å3_per_atom": 15.94, "density_g_per_cm3": 3.51, "formation_energy_eV_per_atom": -2.084, "band_gap_eV": 5.97, "least_direct_gap_eV": 5.97, "magnetic_order": "none"}, "measured": ["Measured at an unlisted temperature: a = 8.820 Å, b = 5.456 Å and c = 9.456 Å (Doklady Akademii Nauk SSSR 247, 1384, 1979; COD 1530212). The relaxed volume is 1.9% smaller. In the measured cell, the relaxed fractional coordinates put every atom within 0.16 Å of its measured place."], "notes_on_the_results": {"notes": ["Relaxed CsLiSO₄: space group Pnma, 28 atoms in the primitive cell, 15.94 Å³ per atom, 3.51 g/cm³", "Neighbours: Cs has 11 O at 3.19 to 3.61 Å [4 more O at 3.78 to 3.83 Å]. Li has 4 O (2 at 1.88 and 2 at 1.90 Å) [LiO₄ tetrahedron, angles 105 to 113°]. S has 4 O (1 at 1.47 and 3 at 1.48 Å). O1 has 1 S at 1.47 Å, 1 Li at 1.88 Å and 3 Cs (2 at 3.36 and 1 at 3.44 Å). O2 has 1 S at 1.48 Å, 1 Li at 1.88 Å and 4 Cs (2 at 3.37 and 2 at 3.61 Å). O3 has 1 S at 1.48 Å, 1 Li at 1.90 Å and 2 Cs at 3.19 Å. The shortest Cs–Li distance is 3.64 Å and Cs–S 3.80 Å.", "DFT ends in this structure both from the starting structure and from a learned potential's guess.", "Formation energy: −2.084 eV per atom, from bcc Cs (space group Im-3m), bcc Li (space group Im-3m), orthorhombic S₈ (space group Fddd) and O₂ molecules.", "Magnetism: no moments survive from a start with parallel spins.", "Band gap (LAK): 5.97 eV, direct, at Γ."]}, "run_times": {"this_calculation": ["The learned potential PET-MAD, first guess at the structure, which DFT may not use (28 atoms): 19 s on 4 vCPUs (Intel Xeon).", "VASP, LAK single point, 2 runs (28 atoms, 12 k-points, spin-polarised, light settings): 4.0 to 4.4 min each on 4 vCPUs (AMD EPYC).", "VASP, LAK single point (28 atoms, 54 k-points): 3.3 min on 16 vCPUs (Intel Xeon).", "The learned potential PET-OMat, finite-difference Hessian to precondition DFT's relaxation, 2 runs (28 atoms): 11 to 12 s each on 4 vCPUs (AMD EPYC).", "VASP, LAK relaxation, 2 runs (28 atoms, 12 k-points, 5 steps): 9.0 to 9.9 min each on 16 vCPUs.", "VASP, LAK single point with band energies (28 atoms, 24 k-points, bands at 39 k-points): 11 min on 16 vCPUs (AMD EPYC).", "Together these used 9.5 vCPU-hours."]}}